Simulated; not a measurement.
{"step": "Si2H6* → SiH3SiH2* + H*", "covered_by": "Br*, 10 in the cell, or 6.5 a nm²", "face": "NbSi₂(10-12)", "about": "Part of a network of reactions for the thermal atomic layer deposition of NbSi2 on itself. The slab was cut from the crystal at rev-vdW-DF2's lattice (a = 4.810, c = 6.607 Å), and is 7.6 Å thick, with its lowest 52% of atoms held and Si outermost. In rev-vdW-DF2 it had the lowest surface energy, by only 1 to 3%, of 24 endings of 6 low-index faces that aren't polar, each in its smallest cell, at chemical potentials midway between those of the film's equilibria with its two neighbouring solids. In rev-vdW-DF2's tests of this slab with Cl, CO and an adatom, a finer k-mesh than the energies' moved an energy of adsorption by up to 0.006 eV (0.5%), a wider cell (where the site was the same) by 0.01 eV (1.0%), and more held layers by 0.03 eV (2.5%), where the percentages are of those energies' mean size.", "method": "Plane-wave PAW DFT in our DFT code. rev-vdW-DF2 made the structures and vibrations, from starts that learned potentials proposed, and r²SCAN+rVV10, optB88-vdW and RPBE are single points on those structures. optB88-vdW is close kin to rev-vdW-DF2, so their agreement shows little. RPBE has no dispersion, so it binds large fragments too weakly, to the slab and to each other. A star marks what is adsorbed. Energies are electronic, with no zero-point energy unless they say so. PET-MAD ran with D3 dispersion. The slab is Nb27Si60, with its lowest 45 atoms held, in a cell of 1.53 nm² by 25 Å, with a dipole correction. Its k-mesh is 2×2 shifted for structures and 3×3 shifted for energies, which are extrapolated from a Gaussian smearing of 0.2 eV. Each energy had a search for lower electronic states. rev-vdW-DF2's also tested for a magnet, and the other methods have spin only where it found one. In a bond or a structure the slab's atoms are marked (s) and the layer's (l), and z is from the slab's highest atom under the layer alone. Atoms count as bonded within 1.22 times the sum of their covalent radii plus 0.1 Å, and hollows of different stacking aren't told apart. Wavenumbers are with the slab held still, so by the reduced mass the stretch of a bond to one of its atoms is too low, by up to about half where that atom is much the lighter. The layer is held still too, so the stretch of a heavy atom's bond to one of its light atoms can be several times too low. The layer's copies are spectators, and whatever the equation names is added to them. Every structure has that same count, which stay whole on the slab but are arranged anew, and its energy is taken against the layer alone, as its own search arranged it, which needn't be the lowest way. What is added can squeeze the spectators into the rest of a small cell, which can cost more than on a wide face at this coverage. Only a metal atom that is added, bare or in a complex, may bond to spectators, and not if one of its ligands is their like. Any other bond to one counts as another species, and so as another step. Whether such a layer would form, or last at a process's temperature, isn't tested here. Each reactant and product is at its lowest found, in a cell of its own with the whole layer. But Si2H6* was sought by landing the free molecule, so a lower form may lie behind a barrier. A path may pass through such a form, and the values still count from the given one.", "the_layer_alone_in_rev-vdW-DF2": {"copies_by_their_bonds": {"Br to 1 Nb and 1 Si": 6, "Br to 1 Si": 3, "Br to 1 Nb and 2 Si": 1}, "it_rebuilds_the_face": "It moves atoms of the slab by up to about 1.2 Å."}, "search": "The learned potential PET-MAD began 18 scans and 40 guesses with the bonds half made, tried tops in 64 further arrangements of the spectators, and refined the lowest. DFT tried 3 of its lowest paths, and a lower one may exist. Moves between sites, of the spectators too, are taken to be faster than the step.", "known_errors": ["Against 15 barriers of small molecules on Ru, Rh, Ir and NiAl, derived from measurements (three are those of functionals that match molecular beams, one of them RPBE), the mean absolute error was 0.41 eV (46% of the mean size) in rev-vdW-DF2, 0.50 (55%) in r²SCAN+rVV10, 0.35 (39%) in optB88-vdW and 0.16 (18%) in RPBE. On average rev-vdW-DF2 put the 7 from the gas 0.56 eV (77%) too low, the 5 splittings on the surface 0.29 eV (31%) too low and the 3 recombinations 0.28 eV (22%) too high. In rev-vdW-DF2, 29 differences between them of over 0.2 eV (0.87 on average) were 58% off, and 86% had the right sign. So rev-vdW-DF2 missed our pass mark (0.2 eV and 25%, with differences under 50% off and 85% right in sign). RPBE met it. Trends between faces are barely tested. No measured case had a halogen, a precursor or a large ligand, or was on Mo or a silicide.", "That check is of clean faces. Among spectators only two values were checked, water's binding among O on Ru and CO's barrier to burning among O on Rh (with 0.44 of a layer, against the measured 0.5), and the mean absolute error was 0.18 eV (20% of the mean size) in rev-vdW-DF2, 0.33 (37%) in r²SCAN+rVV10, 0.18 (21%) in optB88-vdW and 0.27 (30%) in RPBE. These are too few for a pass.", "A lower arrangement may exist. A fragment that is no step's reactant has seldom had such a start.", "Of 161 random states and tops on covered faces, a search twice as long from another seed found one lower by over 0.1 eV for 29 (18%), by 1.12 eV at most, and only a higher one for 25. It found one for 1 of the 2 that had none.", "In 14 random cases with no spin in the narrower cells, VASP's r²SCAN+rVV10 gave the saddles' heights over their two ends within 0.008 eV of this program's on average (1.0% of their mean size), and 0.04 eV at worst."], "outcome": "The top is a saddle that was converged on DFT's forces, with a negative curvature along its mode. DFT relaxations from its two sides gave the structures before and after it. Those could stop at 0.05 eV/Å, so either may be a shelf and no true minimum. It's the highest point of a path of several stages, not all of which DFT followed. The reactants are still whole on both sides of this saddle, so it only changes how they're bound. This stage only stretches the bond past its limit, and the step then ends over a later saddle, 0.00 eV lower in rev-vdW-DF2.", "top_above_the_reactants_eV": {"covered": {"rev-vdW-DF2": 0.57, "r²SCAN+rVV10": 0.7, "optB88-vdW": 0.81, "RPBE": 1.1, "range": "0.53 eV, 67% of their mean size (0.24 eV without RPBE)"}, "clean": {"rev-vdW-DF2": 0.0, "r²SCAN+rVV10": 0.0, "optB88-vdW": 0.01, "RPBE": 0.01}}, "top_above_the_free_molecule_eV": {"covered": {"rev-vdW-DF2": 0.23, "r²SCAN+rVV10": 0.37, "optB88-vdW": 0.36, "RPBE": 1.34, "range": "1.11 eV, 193% of their mean size (0.14 eV without RPBE)", "signs": "agree"}, "clean": {"rev-vdW-DF2": -0.98, "r²SCAN+rVV10": -1.0, "optB88-vdW": -0.81, "RPBE": -0.13}}, "top_above_the_products_eV": {"covered": {"rev-vdW-DF2": 1.03, "r²SCAN+rVV10": 1.18, "optB88-vdW": 0.96, "RPBE": 0.86, "range": "0.32 eV, 32% of their mean size (0.22 eV without RPBE)"}, "clean": {"rev-vdW-DF2": 1.02, "r²SCAN+rVV10": 1.2, "optB88-vdW": 0.78, "RPBE": 0.79}}, "reaction_energy_eV": {"covered": {"rev-vdW-DF2": -0.46, "r²SCAN+rVV10": -0.48, "optB88-vdW": -0.15, "RPBE": 0.25, "range": "0.73 eV, 218% of their mean size (0.33 eV without RPBE)", "signs": "differ, but only by RPBE's"}, "clean": {"rev-vdW-DF2": -1.02, "r²SCAN+rVV10": -1.2, "optB88-vdW": -0.77, "RPBE": -0.79}}, "rise_of_the_top_from_the_clean_face_eV": {"rev-vdW-DF2": 1.21, "r²SCAN+rVV10": 1.37, "optB88-vdW": 1.17, "RPBE": 1.47, "range": "0.30 eV, 23% of their mean size (0.20 eV without RPBE)", "signs": "agree"}, "rates": {"about": "By transition-state theory, at kT/h over the highest in free energy of the top and the two sides, with no tunnelling, diffusion or count of equivalent paths. Where two fragments meet, a constant is per site, and is to be multiplied by both coverages. The adsorbate's atoms vibrate harmonically on a rigid slab, with imaginary modes and those under 50 cm⁻¹ raised to that, which understates the entropy of what is loosely bound. They leave out the layer's own vibrations and the entropy of its arrangements.", "°C": [200, 300, 400], "forward": {"rev-vdW-DF2_zero_point_change_to_the_top_eV": -0.06, "rev-vdW-DF2_prefactor_over_the_top_at_300_°C_per_s": "2.8e+10", "log10_rate_constant_per_s": {"rev-vdW-DF2": [5.1, 6.0, 6.6], "r²SCAN+rVV10": [3.6, 4.8, 5.6], "optB88-vdW": [2.6, 3.9, 4.8], "RPBE": [-0.6, 1.3, 2.6], "range": [5.7, 4.7, 4.0], "range_without_RPBE": [2.5, 2.1, 1.8]}}, "backward": {"rev-vdW-DF2_zero_point_change_to_the_top_eV": -0.03, "rev-vdW-DF2_prefactor_over_the_top_at_300_°C_per_s": "7.3e+12", "log10_rate_constant_per_s": {"rev-vdW-DF2": [2.2, 4.1, 5.4], "r²SCAN+rVV10": [0.6, 2.7, 4.3], "optB88-vdW": [2.9, 4.7, 6.0], "RPBE": [4.0, 5.6, 6.7], "range": [3.4, 2.9, 2.4], "range_without_RPBE": [2.3, 2.0, 1.7]}}, "from_the_gas": {"about": "Of an ideal gas that is trapped at every collision, and then either leaves or takes this step, on 15 sites a nm². It assumes a free way to where the path begins, which may be a ready hole in the layer, so the real chance may be orders of magnitude lower.", "collisions_per_site_and_s_at_10_Pa": [10000.0, 9300.0, 8600.0], "log10_chance_per_collision_if_the_way_in_is_free": {"rev-vdW-DF2": [-7.2, -6.7, -6.4], "r²SCAN+rVV10": [-8.6, -7.9, -7.4], "optB88-vdW": [-8.6, -7.9, -7.3], "RPBE": [-19.0, -16.4, -14.6], "range": [11.8, 9.7, 8.2], "range_without_RPBE": [1.4, 1.2, 1.0]}}}, "in_rev-vdW-DF2": {"apart": {"Si2H6*": "it lies clear of the slab", "H*": "H to 1 Nb and 1 Si", "SiH3SiH2*": "Si to 2 Nb and 2 Si; H to 1 Nb (×2)"}, "along_the_path": {"before": {"eV_against_the_top_on_the_structures_mesh": -0.04, "parting_Si5–H8_Å": 1.71, "bonded": "Si to 2 Nb and 1 Si; H to 1 Nb (×2)"}, "top": {"eV_against_the_top_on_the_structures_mesh": 0.0, "parting_Si5–H8_Å": 1.84, "bonded": "Si to 2 Nb and 2 Si; H to 1 Nb (×2)"}, "after": {"eV_against_the_top_on_the_structures_mesh": 0.0, "parting_Si5–H8_Å": 2.04, "bonded": "Si to 2 Nb and 3 Si; H to 1 Si; H to 1 Nb (×2)"}}, "at_the_top": {"bonds_to_the_slab_Å": {"Si5–Nb(s)": [2.6, 2.73], "Si5–Si(s)": [2.84, 2.91], "H7–Nb(s)": [1.92], "H8–Nb(s)": [1.84]}, "own_bonds_Å": {"Si1–H2": 1.49, "Si1–H3": 1.49, "Si1–H4": 1.49, "Si1–Si5": 2.38, "Si5–H6": 1.56, "Si5–H7": 1.67, "Si5–H8": 1.84}, "bader_charge_e": -0.43, "bader_charges_e": {"Si1": 2.11, "H2": -0.63, "H3": -0.64, "H4": -0.63, "Si5": 0.95, "H6": -0.64, "H7": -0.56, "H8": -0.38}, "work_function_eV": {"the_layer_alone": 4.99, "with_it": 5.12}, "wavenumbers_cm-1": "68 92 143 153 185 246 394 443 497 508 524 572 671 751 831 897 917 1235 1367 1595 1783 2157 2175 2179", "to_the_nearest_spectators_Å": ["H6–Br(l) 2.49", "H7–Br(l) 2.93", "H8–Br(l) 3.27"], "structure_Å": "Si1 0.00 0.00 3.07; H2 -1.31 -0.31 3.71; H3 0.38 1.41 3.37; H4 1.06 -0.93 3.55; Si5 -0.27 -0.31 0.73; H6 -1.78 -0.68 0.69; H7 -0.45 1.31 0.39; H8 1.21 -1.42 0.78; Nb(s) -0.28 1.23 -1.52; Nb(s) 1.09 -1.63 -1.05; Si(s) -2.71 0.18 -0.76; Si(s) 2.07 0.70 -0.53; Br(l) -4.23 -1.08 0.92; Br(l) 0.29 3.89 1.59; Br(l) 3.58 -3.20 2.15"}}, "notes": ["Si2H6* is bound differently on the clean face (Si to 2 Nb and 1 Si; H to 1 Nb (×2)), so the two faces' values are of unlike states.", "In RPBE the reactant lies above the free molecule at this structure, so barriers and rates from that state mean little there."], "doubts": ["The barrier to getting through the layer from the gas has no estimate here, and may be what limits this step.", "Some of these results are doubtful; see the notes after them."], "notes_on_the_results": {"doubts": ["Si2H6*, with the layer, moves an atom of the slab by about 1.21 Å, so it doesn't simply lie on the face as that was cut.", "In rev-vdW-DF2 1 of 5 starts of Si2H6* didn't stay as they were. The lowest of those became SiH3SiH2* + H*, 0.86 eV above the given state, which may be short-lived.", "In rev-vdW-DF2 2 of 4 starts of Si2H6* on the clean face didn't stay as they were. The lowest of those became SiH3SiH2* + H*, 0.05 eV above the given state, which may be short-lived.", "On PET-MAD 15 of 40 starts of Si2H6* on the clean face broke up, so it may split as it lands. Its state is only the lowest that stayed whole.", "H*, with the layer, moves an atom of the slab by about 1.17 Å, so it doesn't simply lie on the face as that was cut.", "SiH3SiH2*, with the layer, moves an atom of the slab by about 1.19 Å, so it doesn't simply lie on the face as that was cut.", "In rev-vdW-DF2 1 of 6 starts of SiH3SiH2* didn't stay as they were. The lowest of those became SiH3SiH* + H*, 0.14 eV above the given state, which may be short-lived.", "In rev-vdW-DF2 1 of 6 starts of SiH3SiH2* on the clean face didn't stay as they were. The lowest of those became SiH2SiH2* + H*, 0.20 eV above the given state, which may be short-lived.", "On a rigid slab the saddle has no imaginary mode, so its lowest one is left out of the rates.", "The top, with the layer, moves an atom of the slab by about 1.06 Å, so it doesn't simply lie on the face as that was cut."]}, "run_times": ["a search for a fragment's layers with the learned potential PET-MAD (109 atoms): 3,248 s on 16 vCPUs (AMD EPYC).", "anneals by molecular dynamics, and relaxations with a learned potential, and not DFT (97 atoms): 101 s on one shared H100.", "relaxations with a learned potential, and not DFT (97 atoms): 2 s on one shared H100.", "rev-vdW-DF2 relaxation of a slab in our DFT code, 5 runs (97 atoms): 84 to 197 s each on 16 vCPUs (AMD EPYC, Intel Xeon).", "rev-vdW-DF2 single point on a slab in our DFT code, with a search for lower electronic states, 3 runs (97 to 105 atoms): 35 to 497 s each on 16 vCPUs (AMD EPYC, Intel Xeon).", "a search for a fragment's poses with the learned potential PET-MAD (95 atoms): 325 s on 16 vCPUs (AMD EPYC).", "a search for a step's saddles with the learned potential PET-MAD, 2 runs (95 to 105 atoms): 1,016 to 1,236 s each on 16 vCPUs (AMD EPYC).", "a search for a fragment's poses among spectators with the learned potential PET-MAD (105 atoms): 1,519 s on 16 vCPUs (AMD EPYC).", "rev-vdW-DF2 search for a saddle and its ends in our DFT code, with the learned potential PET-MAD choosing the steps, 3 runs (105 atoms): 952 to 1,680 s each on 16 vCPUs (AMD EPYC, Intel Xeon).", "r²SCAN+rVV10 single point on a slab in our DFT code, with a search for lower electronic states, 2 runs (97 to 105 atoms): 182 to 509 s each on 16 vCPUs (AMD EPYC, Intel Xeon).", "optB88-vdW single point on a slab in our DFT code, with a search for lower electronic states, 2 runs (97 to 105 atoms): 50 to 89 s each on 16 vCPUs (AMD EPYC, Intel Xeon).", "RPBE single point on a slab in our DFT code, with a search for lower electronic states, 2 runs (97 to 105 atoms): 42 to 165 s each on 16 vCPUs (AMD EPYC, Intel Xeon).", "rev-vdW-DF2 force constants of an adsorbate by finite differences in our DFT code, 2 runs (105 atoms): 465 to 894 s each on 16 vCPUs (AMD EPYC, Intel Xeon)."]}